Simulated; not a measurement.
{"formula": "Sr2Au3", "space_group": "R-3m", "property": "relaxed structure and formation energy", "method": {"name": "r²SCAN", "program": "our DFT code", "known_error": "On alloys and other crystals with few anions or none in our tests, it missed measured formation enthalpies by 0.05 eV per atom and volumes by 1.5% on average. Its competing phases and elements may have used any of our builds. Put on one zero, their energies agreed within 0.13 meV per atom in nine of ten, but about one magnetic run in fifty ended in another state."}, "notes": ["A learned potential took the relaxation's first steps, and DFT finished it. No distortion of lower symmetry was looked for, except any that an order of spins or orbitals brings, so the crystal may be unstable against one.", "The values with spin–orbit coupling rest on a further run, with no atom moved. All the others leave it out. In our tests on six compounds, our DFT code and VASP differed by 0.01 eV per atom on average in the coupling's effect on the formation energy.", "The hull is built from a list of measured and predicted phases of these elements, in the same method. Most of those were relaxed by a learned potential and then loosely by DFT, which in a few left the potential's cell as it was.", "In our tests the cohesive energies of 22 transition metals missed by 0.4 eV per atom on average, and a compound carries its elements' errors in proportion.", "The states at the Fermi level are averaged over about 0.1 eV.", "A label such as Au1 counts that element's sites, in the structure's order.", "The formation energy is relative to fcc Sr (ferromagnetic in r²SCAN, unlike the real metal; the moments lower that metal by about 8 meV per Sr atom) and fcc Au."], "values": {"formation_energy_eV_per_atom": -0.756, "energy_above_hull_meV_per_atom": 51, "cohesive_energy_eV_per_atom": 3.53, "band_gap_eV": 0.0, "states_at_fermi_level_per_eV_per_atom": 0.49, "unenhanced_sommerfeld_coefficient_mJ_per_K2_per_mol_of_atoms": 1.15, "density_g_per_cm3": 8.99, "volume_Å3_per_atom": 28.3, "magnetic_order": "none", "formation_energy_with_spin_orbit_eV_per_atom": -0.742, "band_gap_with_spin_orbit_eV": 0.0, "states_at_fermi_level_with_spin_orbit_per_eV_per_atom": 0.49, "dimensions_of_bonding": 3, "is_polar": false, "nearest_neighbours_Å": {"Au–Au": 2.74, "Sr–Au": 3.23}, "neighbours": {"Sr": "9 Au (3 at 3.23, 3 at 3.28 and 3 at 3.40 Å)", "Au1": "6 Sr at 3.23 Å and 2 Au at 3.56 Å", "Au2": "4 Au (3 at 2.74 and 1 at 3.56 Å) and 6 Sr (3 at 3.28 and 3 at 3.40 Å)"}, "shortest_distances_of_other_pairs_Å": {"Sr–Sr": 3.85}, "lowest_mixture_of_other_formulas": [{"formula": "Sr3Au4", "space_group": "Immm", "share_of_atoms": 0.7, "formation_energy_eV_per_atom": -0.812, "structure_is_by_analogy": true}, {"formula": "SrAu2", "space_group": "Imma", "share_of_atoms": 0.3, "formation_energy_eV_per_atom": -0.793, "structure_is_from": "the Materials Project"}], "energy_above_that_mixture_meV_per_atom": 51}, "structure": {"cell": {"a": 4.725, "c": 21.955}, "sites": [["Sr", "6c", 0, 0, 0.4124], ["Au", "3a", 0, 0, 0], ["Au", "6c", 0, 0, 0.162]], "relaxed_in": "r²SCAN", "before_relaxation": {"source": "a calculated one from the Alexandria database", "space_group": "R-3m", "cell": {"a": 4.776, "c": 22.033}, "sites": [["Sr", "6c", 0, 0, 0.4123], ["Au", "3a", 0, 0, 0], ["Au", "6c", 0, 0, 0.1618]]}}, "notes_on_the_results": {"notes": ["Another structure of this formula, one from Alexandria in space group Cmcm, lies 41 meV per atom below the crystal. That structure has a formation energy of −0.796 eV per atom and 27.4 Å³ per atom, and is listed with 10 atoms in its primitive cell. On its own mesh of k-points, that structure's gap is zero in r²SCAN.", "No lower state came from starting with parallel spins."]}, "run_times": {"relaxation_and_ground_state": ["The learned potential PET-MAD, first guess at the structure, which DFT may not use (5 atoms): 11 s on 4 vCPUs (Intel Xeon).", "Our DFT code, r²SCAN single point, 5 runs (5 atoms): from 8 s (108 k-points, spin-polarised) to 14 s (784 k-points) on 4 vCPUs (Intel Xeon), summing to 52 s.", "Our DFT code, r²SCAN relaxation (5 atoms, 256 k-points, 5 steps): 14 s on 4 vCPUs (Intel Xeon).", "Our DFT code, r²SCAN relaxation (5 atoms, 784 k-points, 4 steps): 6 s on 16 vCPUs (AMD EPYC).", "Our DFT code, r²SCAN single point with band energies (5 atoms, 338 k-points, bands at 168 k-points): 21 s on 4 vCPUs (Intel Xeon).", "Our DFT code, r²SCAN single point with density of states (5 atoms, 196 k-points, 1,568-point k-mesh for the density of states): 12 s on 4 vCPUs (Intel Xeon).", "Our DFT code, r²SCAN+SOC single point with density of states (5 atoms, 196 k-points, 1,568-point k-mesh for the density of states): 11 s on 16 vCPUs (AMD EPYC).", "Together these used 12 vCPU-minutes."]}}